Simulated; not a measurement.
{"formula": "Ca2Mg7", "space_group": "R-3m", "property": "Bader charges", "method": {"name": "r²SCAN, with Bader's analysis of the density", "program": "our DFT code", "known_error": "In our tests on over 100 crystals, our DFT code's and VASP's mean charges of an element differed by 0.01 e in the median, and by about 0.3 e at most, in perchlorates, where our DFT code's match a calculation with all the electrons."}, "notes": ["Sites are numbered by element in the order of the structure's list, and are given only where an element's atoms differ by 0.05 e or more.", "A Bader charge is not an oxidation state: in a salt it's usually smaller, and in an alloy it also counts how the atoms share the space.", "Our own script averages the atoms' charges, and gives any maximum of the density on a bond between two like atoms of a non-metal or metalloid to those atoms.", "Electrons between the atoms, as in an electride, count as an atom's unless the density has a maximum there."], "caution": "Some of these results are doubtful; see the notes after them.", "values": {"mean_charges_e": {"Ca": 1.3, "Mg": null}, "charges_of_unlike_sites_e": {"Ca1": 1.26, "Ca2": 1.33}, "mean_basin_volumes_Å3": {"Ca": 18.4, "Mg": 24.6}, "electrons_outside_the_atoms_per_formula_unit": null}, "structure": {"cell": {"a": 6.142, "c": 44.819}, "sites": [["Ca", "6c", 0, 0, 0.3486], ["Ca", "6c", 0, 0, 0.4439], ["Mg", "3a", 0, 0, 0], ["Mg", "6c", 0, 0, 0.1113], ["Mg", "6c", 0, 0, 0.222], ["Mg", "9d", 0.5, 0, 0.5], ["Mg", "18h", 0.1655, 0.8345, 0.7223]], "relaxed_in": "r²SCAN", "starting_structure": "a calculated one from the Alexandria database"}, "ground_state": {"method": "r²SCAN", "program": "our DFT code", "energy_above_hull_meV_per_atom": 28, "magnetic_order": "none"}, "notes_on_the_results": {"notes": ["The density has maxima away from the nuclei, whose 3.17 electrons per formula unit belong to no atom.", "Some are so faint that a small change of the density could remove them. Mg has +0.08 e with them and about −0.37 without, so its charge is not settled.", "The basins leave out 14% of the cell, where the density is under 0.001 electrons per bohr³ or belongs to no atom."]}, "run_times": {"this_property": ["Our DFT code, r²SCAN single point with Bader charges (18 atoms, 242 k-points): 27 s on 16 vCPUs (AMD EPYC)."]}}